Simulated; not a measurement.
{"formula": "Mg2Al4Si5O18", "space_group": "Cccm", "property": "point defect", "of": {"defect": "Li on Mg's site"}, "method": {"name": "HSE06 supercell at one k-point, with the atoms held where r²SCAN left them after a search in PBEsol, and corrected for its size", "program": "VASP 6.6.1, with our DFT code for the band gap and the permittivities, and pydefect 0.10.1 for the correction", "known_error": "Only two deep acceptors' levels were checked, which were 0.06 and 0.13 eV deeper than measured; it binds localised holes less deeply than our study in r²SCAN, by up to 2 eV in the widest gaps."}, "notes": ["Charges from +1 to −1 were calculated, in a supercell of 116 atoms whose images lie 9.7 Å apart. There, at one mean-value k-point, away from Γ, VASP relaxed nine defect structures with PBEsol, and then, with r²SCAN, the best at each charge that the defect held. A relaxation stops, often at its first step in the second functional, once it is predicted to gain under 4 meV more in the first or 8 meV in the second, and that gain is counted. One that runs out of steps may have up to 50 meV left. The size correction (after Kumagai and Oba) uses a static permittivity of 4.4 to 5.0 by axis.", "Only the nearest neighbours are listed, so longer bonds may be left out.", "The remaining notes are on the crystal's structure and ground state.", "The gap in r²SCAN is typically 20 to 30% too narrow, by our tests."], "caution": "Some of these results are doubtful; see the notes after them.", "structure": {"cell": {"a": 9.721, "b": 17.09, "c": 9.37}, "sites": [["Mg", "8h", 0, 0.1624, 0.25], ["Al", "8k", 0.25, 0.25, 0.25], ["Al", "8l", 0.1916, 0.0508, 0], ["Si", "4a", 0, 0, 0.25], ["Si", "8l", 0.0781, 0.3071, 0], ["Si", "8l", 0.2381, 0.6355, 0], ["O", "8l", 0.0797, 0.6648, 0], ["O", "8l", 0.1851, 0.3774, 0], ["O", "8l", 0.2499, 0.5435, 0], ["O", "16m", 0.0836, 0.0625, 0.1511], ["O", "16m", 0.1028, 0.2524, 0.1413], ["O", "16m", 0.189, 0.1737, 0.3584]], "relaxed_in": "r²SCAN", "starting_structure": "a calculated one from the Materials Project"}, "values": {"host_band_gap_eV": 6.72, "stable_charges": [0, -1], "further_charges_may_be_stable": true, "transition_levels": [{"charges": "0/-1", "above_valence_band_eV": 0.72, "below_conduction_band_eV": 6.0}]}, "ground_state": {"method": "r²SCAN", "program": "our DFT code", "energy_above_hull_meV_per_atom": 0, "magnetic_order": "none"}, "notes_on_the_results": {"notes": ["VASP then ran HSE06 on two of the defect's structures and on the perfect cell, with the atoms held. Those are the states that were stable in r²SCAN or might become so, and the hybrid hasn't tested any other charge. The valence-band top is the perfect cell's highest level, moved by r²SCAN's step from its k-point to the true top, and the gap of 6.7 eV is HSE06's by our DFT code.", "As the Fermi level rises through the gap, the defect's charge goes from 0 to −1. (0/−1) lies 0.72 eV above the valence-band top and 6.00 eV below the conduction-band bottom. No positive state was found to be stable in the gap (but no starting structure put a second hole into the first one's distortion).", "Counting from the valence-band top, the study from r²SCAN's energies, in the same gap, has (0/−1) at 1.86 eV. That study's energy at a charge of 0 isn't plain r²SCAN's, whose self-interaction tends to spread a carrier. The trapped hole's energy is taken from its orbital, as calculated in the same structure without that carrier.", "At a charge of −1, it has 6 O at 2.15 to 2.18 Å, where Mg had 6 O at 2.10 Å. At a charge of 0, with one unpaired electron and 60% of the atoms' spin on one O, it has 6 O at 2.01 to 2.44 Å, where Mg had 6 O at 2.10 Å.", "With self-interaction taken out, the study in r²SCAN traps a hole 1.86 eV from the valence-band top, at a charge of 0. Methods can differ by half an eV or more on such a carrier, even on one structure.", "HSE06 often makes so wide a gap too narrow, by a few tenths of an eV or, in the widest, by over 2 eV, so levels may lie further from one edge or both than is given, and one just inside the true gap may be missed.", "The remaining notes are on the crystal's structure and ground state.", "Learned potentials relaxed some other structures of this formula and put them higher, and DFT didn't calculate them, so one may still be lower."]}, "run_times": {"this_property": ["Our DFT code, r²SCAN single point (58 atoms, 16 k-points): 33 s on 4 vCPUs (AMD EPYC).", "Our DFT code, HSE06 single point with band energies (58 atoms, 8 k-points, bands at 1 k-point): 2.2 min on 32 vCPUs (AMD EPYC).", "Our DFT code, r²SCAN single point with band energies (58 atoms, 3×3×3 k-mesh, bands at 4 k-points): 15 s on 16 vCPUs (AMD EPYC).", "Our DFT code, r²SCAN DFPT Γ-point phonons, permittivity and Born charges with their ground state (58 atoms, 16 k-points, further k-points of its own for the field's response): 4.8 min on 16 vCPUs (AMD EPYC).", "pydefect, finite-size charge corrections, 17 runs: 2 to 5 s each on 4 vCPUs, summing to 54 s.", "Its runs, timed or not, include those on the perfect crystal, and the semilocal search for the defect's structures."]}}